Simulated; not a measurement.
{"formula": "Ba2Cu(AsO4)2", "space_group": "P-1", "property": "relaxed structure and formation energy", "method": {"name": "r²SCAN", "program": "dft", "known_error": "On oxides and halides in our tests, it missed measured formation enthalpies by 0.07 eV per atom and volumes by 1% on average. Its competing phases and elements may have used any of our builds. Put on one zero, their energies agreed within 0.13 meV per atom in nine of ten, but about one magnetic run in fifty ended in another state."}, "notes": ["The hull is built from a list of measured and predicted phases of these elements, in the same method. Most of those were relaxed by a learned potential and then loosely by DFT, which in a few left the potential's cell as it was.", "In our tests the cohesive energies of 22 transition metals missed by 0.4 eV per atom on average, and a compound carries its elements' errors in proportion.", "A label such as O1 counts that element's sites, in the structure's order.", "The formation energy is relative to bcc Ba, fcc Cu, black As (not its usual form) and O₂ molecules.", "Our list of phases has no other structure of this formula, so none was compared.", "Its gap is called direct or indirect in the zone of the magnetic cell, which is twice as large as the crystal's primitive cell and folds its bands.", "r²SCAN can choose the wrong magnetic order, or give one to a crystal that really has none."], "caution": "Some of these results are doubtful; see the notes after them.", "values": {"formation_energy_eV_per_atom": -2.02, "energy_above_hull_meV_per_atom": 33, "cohesive_energy_eV_per_atom": 4.82, "band_gap_eV": 1.86, "gap_is_direct": false, "least_direct_gap_eV": 1.89, "density_g_per_cm3": 5.14, "volume_Å3_per_atom": 15.31, "magnetic_order": "antiferromagnetic", "kind_of_order_is_decided_in_this_method": true, "net_moment_μB_per_formula_unit": 0.0, "dimensions_of_bonding": 3, "is_polar": false, "nearest_neighbours_Å": {"As–O": 1.68, "Cu–O": 1.93, "Ba–O": 2.73}, "neighbours": {"Ba": "10 O at 2.73 to 3.07 Å", "Cu": "4 O at 1.93 Å [CuO₄ square]", "As": "4 O (2 at 1.68, 1 at 1.71 and 1 at 1.73 Å) [AsO₄ tetrahedron, angles 104 to 118°]", "O1 and O3": "1 As at 1.71 to 1.73 Å, 1 Cu at 1.93 Å (As–O–Cu 108 to 138°) and 2 Ba at 2.78 to 3.07 Å", "O2 and O4": "1 As at 1.68 Å and 3 Ba at 2.73 to 3.02 Å"}, "shortest_distances_of_other_pairs_Å": {"Ba–Cu": 3.28, "Ba–Ba": 3.82}, "lowest_mixture_of_other_formulas": [{"formula": "Ba3(AsO4)2", "space_group": "R-3m", "share_of_atoms": 0.5, "formation_energy_eV_per_atom": -2.524, "structure_is_from": "the Materials Project"}, {"formula": "BaCuAs2O7", "space_group": "P2_1/c", "share_of_atoms": 0.423, "formation_energy_eV_per_atom": -1.728, "structure_is_from": "the Materials Project"}, {"formula": "CuO", "space_group": "C2/c", "share_of_atoms": 0.077, "formation_energy_eV_per_atom": -0.771, "structure_is_from": "the Materials Project"}], "energy_above_that_mixture_meV_per_atom": 33}, "structure": {"cell": {"a": 4.969, "b": 5.536, "c": 7.538, "alpha": 77.52, "beta": 80.82, "gamma": 82.91}, "sites": [["Ba", "2i", 0.2021, 0.4877, 0.6979], ["Cu", "1a", 0, 0, 0], ["As", "2i", 0.3724, 0.0793, 0.248], ["O", "2i", 0.2147, 0.2311, 0.0611], ["O", "2i", 0.2914, 0.2642, 0.4016], ["O", "2i", 0.2803, 0.9194, 0.8069], ["O", "2i", 0.2827, 0.7877, 0.3119]], "relaxed_in": "r²SCAN", "before_relaxation": {"source": "a calculated one from the Open Quantum Materials Database", "space_group": "P-1", "cell": {"a": 5.237, "b": 5.655, "c": 7.265, "alpha": 71.8, "beta": 81.03, "gamma": 78.48}, "sites": [["Ba", "2i", 0.2097, 0.5389, 0.6914], ["Cu", "1a", 0, 0, 0], ["As", "2i", 0.376, 0.0755, 0.2428], ["O", "2i", 0.1724, 0.2379, 0.0577], ["O", "2i", 0.2827, 0.2305, 0.4165], ["O", "2i", 0.3071, 0.8775, 0.8471], ["O", "2i", 0.3248, 0.7707, 0.31]]}}, "notes_on_the_results": {"notes": ["DFT reaches this structure both by itself and after a learned potential has taken the relaxation's first steps. No distortion of lower symmetry was looked for, except any that an order of spins or orbitals brings, so the crystal may be unstable against one.", "The lowest orders that were compared lie within 1 meV per magnetic atom of each other, so in this method the crystal would order only below about 10 K, if at all, unless other pairs of spins couple more strongly.", "Through its 10 O, Ba shares faces with 2 Ba, edges with 3 Ba, 2 Cu and 3 As, and corners with 2 Ba and 4 As. Through its 4 O, Cu shares edges with 4 Ba, and corners with 4 As. Through its 4 O, As shares edges with 3 Ba, and corners with 4 Ba and 2 Cu.", "Without a U, the gap in r²SCAN of a compound with moments on an open d shell can be several times too narrow."]}, "run_times": {"relaxation_and_ground_state": ["The learned potential PET-MAD, first guess at the structure, which DFT may not use (13 atoms): 17 s on 4 vCPUs (AMD EPYC).", "r²SCAN single point, 18 runs (spin-polarised): from 6 s (26 atoms, 18 k-points, light settings) to 28 s (26 atoms, 112 k-points) on 16 vCPUs (AMD EPYC), summing to 3.5 min.", "r²SCAN single point, 5 runs (13 atoms, light settings): from 10 s (32 k-points) to 16 s (36 k-points, spin-polarised) on 4 vCPUs (AMD EPYC), summing to 66 s.", "r²SCAN relaxation, 5 runs (spin-polarised): from 7 s (13 atoms, 32 k-points, 2 steps) to 19 s (26 atoms, 24 k-points, 8 steps) on 16 vCPUs (AMD EPYC), summing to 67 s.", "r²SCAN single point with band energies, 2 runs (26 atoms, 112 k-points, spin-polarised): 47 s (bands at 84 k-points) and 56 s (bands at 113 k-points) on 16 vCPUs (AMD EPYC).", "Together these used 1.8 vCPU-hours."]}}